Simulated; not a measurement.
{"formula": "TiBe12", "space_group": "I4/mmm", "property": "relaxed structure and ground state", "method": {"name": "vdW-DF-cx", "program": "VASP 6.6.1", "in_general": "The crystal is relaxed with density functional theory in VASP, a plane-wave PAW code, using vdW-DF-cx, a nonlocal van der Waals functional, with spin. DFT starts from a learned potential's guess (PET-MAD or PET-OMat) where that lies near the starting structure, and from the starting structure too where the guess goes far. A few collinear magnetic orders are tried wherever a moment survives, and the relaxation keeps the starting symmetry unless such an order lowers it. All this is at 0 K, for perfectly ordered crystals, without zero-point energy, spin–orbit coupling or a Hubbard U. VASP gives the energies, forces and stresses, and our own optimiser moves the atoms and the cell, with the stress corrected for the finite cutoff."}, "structure": {"cell": {"a": 7.333, "c": 4.166}, "sites": [["Ti", "2a", 0, 0, 0], ["Be", "8f", 0.25, 0.25, 0.25], ["Be", "8i", 0.3506, 0, 0], ["Be", "8j", 0.2838, 0.5, 0]], "relaxed_in": "vdW-DF-cx", "starting_structure": "a calculated one from the Materials Project", "before_relaxation": {"space_group": "I4/mmm", "cell": {"a": 7.325, "c": 4.164}, "sites": [["Ti", "2a", 0, 0, 0], ["Be", "8f", 0.25, 0.25, 0.25], ["Be", "8i", 0.3508, 0, 0], ["Be", "8j", 0.2829, 0.5, 0]]}}, "values": {"volume_Å3_per_atom": 8.62, "density_g_per_cm3": 2.31, "formation_energy_eV_per_atom": -0.143, "band_gap_eV": 0.0, "magnetic_order": "none"}, "notes_on_the_results": {"notes": ["Relaxed TiBe₁₂: space group I4/mmm, 13 atoms in the primitive cell, 8.62 Å³ per atom, 2.31 g/cm³", "Neighbours: Ti has 20 Be (4 at 2.57, 8 at 2.62 and 8 at 2.79 Å). Be1 has 10 Be (2 at 2.08, 4 at 2.12 and 4 at 2.23 Å) and 2 Ti at 2.79 Å [icosahedron]. Be2 has 13 Be at 2.19 to 2.60 Å and 1 Ti at 2.57 Å. Be3 has 10 Be at 2.12 to 2.35 Å and 2 Ti at 2.62 Å [distorted icosahedron].", "Formation energy: −0.143 eV per atom, from ω-Ti (space group P6/mmm; vdW-DF-cx puts this form 14 meV per atom lower than hcp Ti) and hcp Be (space group P6_3/mmc).", "Magnetism: no moments survive from a start with parallel spins.", "Band gap (vdW-DF-cx): none, so it is a metal. The density of states at the Fermi level, averaged over about 0.1 eV, is 0.24 per eV per atom."]}, "run_times": {"this_calculation": ["VASP, vdW-DF-cx single point, 2 runs (13 atoms): 35 s (45 k-points, spin-polarised, light settings) and 64 s (384 k-points) on 16 vCPUs (AMD EPYC).", "The learned potential PET-OMat, finite-difference Hessian to precondition DFT's relaxation, 2 runs (13 atoms): 12 to 13 s each on 4 vCPUs (AMD EPYC).", "VASP, vdW-DF-cx relaxation, 2 runs (13 atoms, 3 steps): 75 s (160 k-points) and 2.1 min (384 k-points) on 16 vCPUs.", "VASP, vdW-DF-cx single point with band energies (13 atoms, 384 k-points, bands at 129 k-points): 63 s on 16 vCPUs (AMD EPYC).", "Together these used 99 vCPU-minutes."]}}